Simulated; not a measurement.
{"formula": "Ca4Pd7Au6", "space_group": "Im-3m", "property": "electric field gradients and quadrupole couplings", "method": {"name": "r²SCAN", "program": "our DFT code", "known_error": "These runs use's own PAW data, which differ from the ground state's."}, "notes": ["The gradients are for atoms at rest. Vzz is the tensor's principal value of largest size. A coupling is the size of eQVzz/h, for the isotope's tabulated quadrupole moment Q (Stone, IAEA, INDC(NDS)-0833, 2021). A site's number counts its element's sites in the structure's order.", "Spin–orbit coupling is left out, which can move the gradients at and beside Au. In our tests it moved some heavy elements' by next to nothing, and Bi's in Bi₂Se₃ by over half."], "caution": "Some of these results are doubtful; see the notes after them.", "structure": {"cell": {"a": 8.648}, "sites": [["Ca", "8c", 0.25, 0.25, 0.25], ["Pd", "2a", 0, 0, 0], ["Pd", "12d", 0.25, 0, 0.5], ["Au", "12e", 0.304, 0, 0]], "relaxed_in": "r²SCAN", "starting_structure": "a calculated one from the Alexandria database"}, "values": {"sites": {"Ca": {"Vzz_1e21_V_per_m2": 0.35, "asymmetry": 0.0, "isotope": "43Ca", "quadrupole_coupling_size_MHz": 0.343, "highest_NQR_line_MHz": 0.074}, "Pd1": {"Vzz_1e21_V_per_m2": 0.0}, "Pd2": {"Vzz_1e21_V_per_m2": -6.65, "asymmetry": 0.0, "isotope": "105Pd", "quadrupole_coupling_size_MHz": 106, "highest_NQR_line_MHz": 31.9}, "Au": {"Vzz_1e21_V_per_m2": -19.3, "asymmetry": 0.0, "Vzz_axis": "along ⟨100⟩ (towards a neighbouring Pd)", "isotope": "197Au", "quadrupole_coupling_size_MHz": 256, "highest_NQR_line_MHz": 128}}}, "ground_state": {"method": "r²SCAN", "program": "our DFT code", "energy_above_hull_meV_per_atom": 40, "magnetic_order": "none"}, "notes_on_the_results": {"notes": ["Among the atoms of Au, Vzz lies along 3 different directions.", "By Löwdin's projections in our DFT code, Au's d orbitals hold 9.72 electrons, and dxy + dx²−y² − (dxz + dyz)/2 − dz² is +0.01, with z along the axis of Vzz. These counts move charge from anions to cations, so they compare only between sites with like neighbours, and to about 0.03 electron. A positive imbalance makes Vzz more positive, but uneven p orbitals, which aren't counted, often outweigh it.", "The gradient at Pd2 is what is left of large parts that cancel. In our repeats of gradients over 0.3 × 10²¹ V/m² that passed our other checks, our DFT code's and VASP's sizes differed by over a quarter at 3 of 36 sites of Pd.", "The gradient at Au is less sure than the known error says. Those of linear gold(I) were 11 to 38% too small, and those of square-planar gold(III) up to 1.9 mm/s off, most of all where the measured one is near zero.", "At Ca and Pd2, a coarser mesh of k-points may change the gradient by up to a quarter, or by 0.04 × 10²¹ V/m² where it is small."]}, "run_times": {"this_property": ["Our DFT code, r²SCAN single point with electric field gradients (17 atoms, 9×9×9 k-mesh): 76 s on 4 vCPUs (Intel Xeon).", "Our DFT code, r²SCAN single point with electric field gradients on a coarser k-mesh as a check (17 atoms, 7×7×7 k-mesh): 21 s on 4 vCPUs (Intel Xeon).", "Our DFT code, r²SCAN single point (17 atoms, 7×7×7 k-mesh): 38 s on 4 vCPUs (Intel Xeon).", "Together these used 9.0 vCPU-minutes."]}}